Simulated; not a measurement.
{"formula": "La2O3", "space_group": "P-3m1", "property": "a dopant's or impurity's charge states, levels and formation energy", "of": {"defect": "Ir on La's site"}, "series": ["Guests on La's site in La2O3 (P-3m1)", "Ir on La's site in different crystals"], "results": {"r²SCAN": {"method": {"name": "r²SCAN supercell at one k-point, searched from several starting structures in PBEsol, corrected for its size, and set against HSE06's band edges, with the energies of the states that are stable or nearly so from a larger supercell of 120 atoms", "program": "VASP 6.6.1 for the supercells and the alignment of the band edges, and our DFT code for the host's permittivities, gap in HSE06 and competing phases, with our own scripts for the search, the relaxations and the size correction", "known_error": "As it's run here, against 33 measured levels of 4d and 5d metals on a site (21 in Si or Ge), this method was 0.18 eV off on average, or 14% of the gap (35% at worst), and mostly too high, where guessing mid-gap is 26% off. Any that it didn't find in the gap (5) count as at its edge. That passed our mark. The tests of the method as it's run here weren't blind: the calculation, and our rules for which values count, were refined after results on those cases had been seen, though nothing was fitted to them. Formation energies were checked only for 8 interstitial 3d metals in Si, and were 0.43 eV (16%) from measured ones on average, and mostly too low.", "formation_energies": "They are VASP's, all lowered by 0.25 eV, which is our DFT code's difference from it on single points at a charge of 0, each with its own elements. That is because VASP's PAW files here are lighter. At a charge of +6 the shifted energy still lies about 0.37 eV above our DFT code's."}, "values": {"host_band_gap_in_HSE06_eV": 5.28, "stable_charges": [4, 3, 2, 0, -1, -2, -4], "further_charges_may_be_stable": true, "transition_levels": [{"charges": "+4/+3", "above_valence_band_eV": 0.62, "below_conduction_band_eV": 4.67}, {"charges": "+3/+2", "above_valence_band_eV": 1.49, "below_conduction_band_eV": 3.8}, {"charges": "+2/0", "above_valence_band_eV": 1.98, "below_conduction_band_eV": 3.3}, {"charges": "0/-1", "above_valence_band_eV": 2.7, "below_conduction_band_eV": 2.58}, {"charges": "-1/-2", "above_valence_band_eV": 3.09, "below_conduction_band_eV": 2.19}, {"charges": "-2/-4", "above_valence_band_eV": 4.13, "below_conduction_band_eV": 1.15}], "formation_energy_with_fermi_level_at_valence_band_top_eV": {"+4": -4.05, "+3": -3.43, "+2": -1.95, "+1": 0.05, "0": 2.01, "-1": 4.71, "-2": 7.8, "-3": 12.27, "-4": 16.07}, "formation_energy_with_fermi_level_in_mid_gap_eV": 2.01, "growth_for_these_energies": {"favours_the_defect": "most", "chemical_potentials_from_elements_at_0_K_eV": {"Ir": 0.0, "La": -6.75}, "in_equilibrium_with": ["elemental Ir", "solid La₅Ir₂O₁₂ from Alexandria"]}, "unpaired_electrons": {"+4": 2, "+3": 3, "+2": 2, "0": 2, "-1": 1, "-2": 0, "-4": 0}, "capture_of_a_carrier": {"charge_before": -1, "captures": "hole", "zero_phonon_line_eV": 2.7, "relaxation_energy_eV": 0.95, "mean_phonon_energy_meV": 61, "huang_rhys_factor": 15.7, "classical_barrier_to_nonradiative_capture_eV": 0.81, "emission_peak_if_radiative_eV": 1.75, "emission_width_at_300_K_eV": 0.62}}, "bader_charges": {"method": "Bader's partition of r²SCAN's density in our DFT code, on VASP's structures and spins, in units of e. They are usually much smaller than formal charges.", "by_the_cell's_charge": {"+6": {"guest": 2.3, "atom_that_it_replaces": 2.09, "nearest_neighbours": [{"element": "O", "count": 6, "mean_charge": -0.96, "in_the_perfect_crystal": -1.4}]}, "+4": {"guest": 2.36, "atom_that_it_replaces": 2.09, "nearest_neighbours": [{"element": "O", "count": 6, "mean_charge": -1.08, "in_the_perfect_crystal": -1.4}]}, "+3": {"guest": 2.24, "atom_that_it_replaces": 2.09, "nearest_neighbours": [{"element": "O", "count": 6, "mean_charge": -1.14, "in_the_perfect_crystal": -1.4}]}, "+2": {"guest": 1.97, "atom_that_it_replaces": 2.09, "nearest_neighbours": [{"element": "O", "count": 6, "mean_charge": -1.19, "in_the_perfect_crystal": -1.4}]}, "0": {"guest": 1.21, "atom_that_it_replaces": 2.09, "nearest_neighbours": [{"element": "O", "count": 4, "mean_charge": -1.22, "in_the_perfect_crystal": -1.39}]}, "−1": {"guest": 0.85, "atom_that_it_replaces": 2.09, "nearest_neighbours": [{"element": "O", "count": 4, "mean_charge": -1.26, "in_the_perfect_crystal": -1.39}]}, "−2": {"guest": 0.46, "atom_that_it_replaces": 2.09, "nearest_neighbours": [{"element": "O", "count": 4, "mean_charge": -1.29, "in_the_perfect_crystal": -1.39}]}, "−4": {"guest": -0.43, "atom_that_it_replaces": 2.09, "nearest_neighbours": [{"element": "O", "count": 2, "mean_charge": -1.29, "in_the_perfect_crystal": -1.37}]}}}, "second_code": {"method": "Our DFT code repeated the stable states in r²SCAN as single points on VASP's structures and spins, with its own PAW files and its own energies of the elements. It then searched each for a lower electronic state, with the spin free and the atoms held. The structures, the band edges, any change in a larger supercell and any hydrogen-like estimate are taken from the first calculation, so those aren't checked.", "levels_above_valence_band": {"(+4/+3)": {"VASP_eV": 0.62, "dft_eV": 0.69, "difference_as_percent_of_the_gap": 1.4}, "(+3/+2)": {"VASP_eV": 1.49, "dft_eV": 1.58, "difference_as_percent_of_the_gap": 1.8}, "(+2/0)": {"VASP_eV": 1.98, "dft_eV": 2.02, "difference_as_percent_of_the_gap": 0.7}, "(0/−1)": {"VASP_eV": 2.7, "dft_eV": 2.76, "difference_as_percent_of_the_gap": 1.1}, "(−1/−2)": {"VASP_eV": 3.09, "dft_eV": 3.14, "difference_as_percent_of_the_gap": 1.0}, "(−2/−4)": {"VASP_eV": 4.13, "dft_eV": 4.14, "difference_as_percent_of_the_gap": 0.0}}, "formation_energy_from_the_elements_in_mid_gap": {"VASP_eV": 9.01, "dft_eV": 8.77, "difference_as_percent": -2.7}, "search_by_charge": {"+6": "It found no state more than 0.05 eV lower.", "+4": "It found no state more than 0.05 eV lower.", "+3": "It found no state more than 0.05 eV lower.", "+2": "It found no state more than 0.05 eV lower.", "0": "It found no state more than 0.05 eV lower.", "−1": "It found no state more than 0.05 eV lower.", "−2": "It found no state more than 0.05 eV lower.", "−4": "It found no state more than 0.05 eV lower."}}, "g0w0": {"method": "Our DFT code ran G₀W₀ from r²SCAN, without spin–orbit coupling, on the host's own cell, with a k-mesh of 5×5×4, and on the defect's closed shells, with the supercell's 60 sites and one k-point. A closed shell's quasiparticle gives the level with the atoms held, and our own code corrects that for the cell's size, taking its charge as a point. VASP's energy of the relaxation that follows is added where an electron leaves, and subtracted where one arrives. A level that takes several electrons at once is the mean of its steps. These levels weren't converged in the cell's size or checked against measurements, and a d or f level can depend strongly on the functional from which G₀W₀ starts.", "host's_gap_eV": 5.56, "levels": {"(−1/−2)": {"r²SCAN's_level_as_percent_of_HSE06's_gap": 58, "G₀W₀'s_level_above_its_valence_band_eV": 3.23, "as_percent_of_its_gap": 58, "steps": [{"from_charge": -2, "to_charge": -1, "G₀W₀'s_level_with_the_atoms_held_eV": 2.3, "r²SCAN's_relaxation_energy_eV": 0.9, "change_in_a_larger_supercell_eV": 0.03}]}}}}, "HSE06": {"method": {"name": "HSE06 supercell at one k-point, with the atoms relaxed from where r²SCAN left them after a search in PBEsol, and also from where the other hybrid did, and corrected for its size, with r²SCAN's changes of energy in a larger supercell of 120 atoms", "program": "Our DFT code, after the semilocal runs in VASP 6.6.1, with our own scripts for the search, the relaxations and the size correction", "known_error": "As it's run here, against 33 measured levels of 4d and 5d metals on a site (21 in Si or Ge), this method was 0.12 eV off on average, or 10% of the gap (32% at worst), and mostly too high, where guessing mid-gap is 26% off. Any that it didn't find in the gap (6) count as at its edge. That passed our mark. The tests of the method as it's run here weren't blind: the calculation, and our rules for which values count, were refined after results on those cases had been seen, though nothing was fitted to them."}, "values": {"host_band_gap_eV": 5.23, "stable_charges": null, "transition_levels": [{"charges": "+3/+2", "above_valence_band_eV": 1.38, "below_conduction_band_eV": 3.86}, {"charges": "+2/0", "above_valence_band_eV": 1.88, "below_conduction_band_eV": 3.35}, {"charges": "0/-1", "above_valence_band_eV": 2.7, "below_conduction_band_eV": 2.53}, {"charges": "-1/-2", "above_valence_band_eV": 3.18, "below_conduction_band_eV": 2.06}, {"charges": "-2/-4", "above_valence_band_eV": 4.17, "below_conduction_band_eV": 1.07}], "capture_of_a_carrier": {"charge_before": -1, "captures": "hole", "zero_phonon_line_eV": 2.7, "relaxation_energy_eV": 1.04, "mean_phonon_energy_meV": 63, "huang_rhys_factor": 16.6, "classical_barrier_to_nonradiative_capture_eV": 0.66, "emission_peak_if_radiative_eV": 1.66, "emission_width_at_300_K_eV": 0.66}}}, "DD-RSH-CAM": {"method": {"name": "DD-RSH-CAM supercell at one k-point, with the atoms relaxed from where r²SCAN left them after a search in PBEsol, and also from where the other hybrid did, and corrected for its size, with r²SCAN's changes of energy in a larger supercell of 120 atoms", "program": "Our DFT code, after the semilocal runs in VASP 6.6.1, with our own scripts for the search, the relaxations and the size correction", "known_error": "As it's run here, against 31 measured levels of 4d and 5d metals on a site (21 in Si or Ge), this method was 0.17 eV off on average, or 13% of the gap (32% at worst), and mostly too high, where guessing mid-gap is 25% off. Any that it didn't find in the gap (6) count as at its edge. That passed our mark. It gave no value for 2 more. The tests of the method as it's run here weren't blind: the calculation, and our rules for which values count, were refined after results on those cases had been seen, though nothing was fitted to them."}, "values": {"host_band_gap_eV": 6.23, "stable_charges": null, "transition_levels": [{"charges": "+3/+2", "above_valence_band_eV": 1.88, "below_conduction_band_eV": 4.35}, {"charges": "+2/+1", "above_valence_band_eV": 2.41, "below_conduction_band_eV": 3.82}, {"charges": "+1/0", "above_valence_band_eV": 2.53, "below_conduction_band_eV": 3.7}, {"charges": "0/-1", "above_valence_band_eV": 3.41, "below_conduction_band_eV": 2.82}, {"charges": "-1/-2", "above_valence_band_eV": 3.92, "below_conduction_band_eV": 2.32}, {"charges": "-2/-4", "above_valence_band_eV": 4.88, "below_conduction_band_eV": 1.35}], "capture_of_a_carrier": {"charge_before": -1, "captures": "hole", "zero_phonon_line_eV": 3.41, "relaxation_energy_eV": 1.16, "mean_phonon_energy_meV": 66, "huang_rhys_factor": 17.8, "classical_barrier_to_nonradiative_capture_eV": 1.08, "emission_peak_if_radiative_eV": 2.24, "emission_width_at_300_K_eV": 0.7}}}}, "formation_energy_from_the_elements_in_mid_gap": {"about": "The guest comes from its element at 0 K, and any atom that it replaces returns to its own, so no compound limits their chemical potentials. The Fermi level is in the middle of HSE06's gap, and each method has its own lowest charge there. The elements have r²SCAN's structures and magnetic orders in each method, but for weak moments and moves worth under 0.05 eV, and any change that r²SCAN found in a larger supercell is added in each. Unless it's noted otherwise, the r²SCAN and rev-vdW-DF2 values are VASP's, shifted by our DFT code's difference from it on single points in r²SCAN. The HSE06 value comes from the same code and supercells as its levels, with no dispersion forces. The rev-vdW-DF2 value comes from single points in VASP on r²SCAN's structures and spins, at each charge within 0.5 eV of the lowest in r²SCAN. HSE06's and rev-vdW-DF2's formation energies haven't been checked against measurements. The charge in mid-gap is 0 in r²SCAN, 0 in HSE06, −1 in rev-vdW-DF2. HSE06's value rests on elemental Ir and La, and a hybrid is poorly suited to a metal with partly filled d bands. The shift of VASP's values is 0.25 eV downwards.", "r²SCAN": {"program": "VASP, shifted towards our DFT code", "charge": 0, "energy_eV": 8.77}, "HSE06": {"program": "our DFT code", "charge": 0, "energy_eV": 8.44, "by_charge_with_fermi_level_at_valence_band_top_eV": {"+3": 3.3, "+2": 4.68, "0": 8.44, "−1": 11.15, "−2": 14.32, "−4": 22.66}}, "rev-vdW-DF2": {"program": "VASP, shifted towards our DFT code", "charge": -1, "energy_eV": 8.65}, "agreement": {"on_the_sign": "they agree", "spread_eV": 0.33, "spread_as_percent_of_the_mean_size": 4}}, "explaining_quantities": {"about": "These are for the first supercell, and the charges that came out stable, except those whose energy is only an estimate. Each functional relaxes from the last one's structure, and stops once it's predicted to gain under 8 meV more (16 in r²SCAN, after its first step), so distances may be a few hundredths of an Å off its own minimum, or still the last one's. One k-point can split bonds that should be equal, by as much as 6% for a soft centre in a narrow gap, and so a splitting of that size doesn't show a real distortion. A guest's move off its site may be false too. Orbitals are Kohn–Sham ones at the supercell's one k-point, which misses the band edges, and count from that functional's own valence-band top with no correction for the cell's charge, so they aren't transition levels. The nearest atoms needn't all be bonded.", "host_band_edges_on_r²SCAN's_structure_with_the_mean_potentials_aligned": {"r²SCAN": {"valence_band_top_eV": 0.0, "conduction_band_bottom_eV": 4.24}, "HSE06": {"valence_band_top_eV": -0.69, "conduction_band_bottom_eV": 4.59}}, "host_static_permittivity_in_r²SCAN_principal_values": [26.0, 26.0, 26.7], "r²SCAN": {"moments_and_shares": "within VASP's atomic spheres", "nearest_atoms_of_the_replaced_atom_Å": {"O": [2.36, 2.36, 2.36, 2.45, 2.73, 2.73, 2.73]}, "by_charge": {"+6": {"is_settled": false, "nearest_atoms_Å": {"O": [1.91, 1.93, 1.93, 1.93, 1.96, 1.98, 2.83]}, "guest_off_its_site_Å": 0.5, "largest_move_of_a_host_atom_Å": 1.71, "the_cell's_moment_μB": 2, "moment_on_the_guest_μB": 1.2, "highest_filled_orbital": {"eV": -0.06, "percent_on_the_guest": 30}, "lowest_empty_orbital": {"eV": 0.24, "percent_on_the_guest": 24}}, "+4": {"nearest_atoms_Å": {"O": [1.92, 1.93, 1.93, 1.97, 1.97, 1.97, 3.66]}, "guest_off_its_site_Å": 0.26, "largest_move_of_a_host_atom_Å": 1.08, "the_cell's_moment_μB": 2, "moment_on_the_guest_μB": 1.18, "highest_filled_orbital": {"eV": 0.04, "percent_on_the_guest": 4}, "lowest_empty_orbital": {"eV": 0.19, "percent_on_the_guest": 35}}, "+3": {"nearest_atoms_Å": {"O": [1.96, 1.97, 1.97, 2.0, 2.0, 2.0], "La": [3.64]}, "guest_off_its_site_Å": 0.25, "largest_move_of_a_host_atom_Å": 1.11, "the_cell's_moment_μB": 3, "moment_on_the_guest_μB": 1.64, "highest_filled_orbital": {"eV": 0.07, "percent_on_the_guest": 28}, "lowest_empty_orbital": {"eV": 1.3, "percent_on_the_guest": 58}}, "+2": {"nearest_atoms_Å": {"O": [1.95, 1.99, 2.06, 2.07, 2.11, 2.11], "La": [3.56]}, "guest_off_its_site_Å": 0.28, "largest_move_of_a_host_atom_Å": 1.13, "the_cell's_moment_μB": 2, "moment_on_the_guest_μB": 1.24, "highest_filled_orbital": {"eV": 1.08, "percent_on_the_guest": 59}, "lowest_empty_orbital": {"eV": 1.7, "percent_on_the_guest": 65}}, "0": {"nearest_atoms_Å": {"O": [1.89, 1.9, 2.07], "La": [3.21, 3.27, 3.36]}, "guest_off_its_site_Å": 1.07, "largest_move_of_a_host_atom_Å": 0.4, "the_cell's_moment_μB": 2, "moment_on_the_guest_μB": 1.33, "highest_filled_orbital": {"eV": 1.19, "percent_on_the_guest": 66}, "lowest_empty_orbital": {"eV": 2.13, "percent_on_the_guest": 68}}, "-1": {"nearest_atoms_Å": {"O": [1.98, 1.99, 2.07, 2.11], "La": [3.07, 3.1, 3.32]}, "guest_off_its_site_Å": 1.18, "largest_move_of_a_host_atom_Å": 0.37, "the_cell's_moment_μB": 1, "moment_on_the_guest_μB": 0.74, "highest_filled_orbital": {"eV": 1.74, "percent_on_the_guest": 69}, "lowest_empty_orbital": {"eV": 2.44, "percent_on_the_guest": 73}}, "-2": {"nearest_atoms_Å": {"O": [2.06, 2.06, 2.09, 2.16], "La": [3.02, 3.05, 3.15]}, "guest_off_its_site_Å": 1.26, "largest_move_of_a_host_atom_Å": 0.36, "the_cell's_moment_μB": 0, "highest_filled_orbital": {"eV": 1.97, "percent_on_the_guest": 73}, "lowest_empty_orbital": {"eV": 4.37, "percent_on_the_guest": 5}}, "-4": {"nearest_atoms_Å": {"O": [2.06, 2.85], "La": [2.86, 2.99, 3.01, 3.05]}, "guest_off_its_site_Å": 1.33, "largest_move_of_a_host_atom_Å": 1.24, "the_cell's_moment_μB": 0, "highest_filled_orbital": {"eV": 2.18, "percent_on_the_guest": 76}, "lowest_empty_orbital": {"eV": 4.26, "percent_on_the_guest": 6}}}}, "HSE06": {"moments_and_shares": "Hirshfeld's and Voronoi's, in our DFT code", "nearest_atoms_of_the_replaced_atom_Å": {"O": [2.36, 2.36, 2.36, 2.44, 2.73, 2.73, 2.73]}, "by_charge": {"+6": {"is_settled": false, "nearest_atoms_Å": {"O": [1.87, 1.89, 1.9, 1.93, 1.95, 2.83]}, "guest_off_its_site_Å": 0.55, "largest_move_of_a_host_atom_Å": 1.71, "the_cell's_moment_μB": 2, "moment_on_the_guest_μB": 1.5, "highest_filled_orbital": {"eV": -0.12, "percent_on_the_guest": 17}, "lowest_empty_orbital": {"eV": 1.8, "percent_on_the_guest": 4}}, "+3": {"is_settled": false, "nearest_atoms_Å": {"O": [1.94, 1.94, 1.94, 1.98, 1.98, 1.98], "La": [3.64]}, "guest_off_its_site_Å": 0.25, "largest_move_of_a_host_atom_Å": 1.13, "the_cell's_moment_μB": 3, "moment_on_the_guest_μB": 1.7, "highest_filled_orbital": {"eV": 0.03, "percent_on_the_guest": 13}, "lowest_empty_orbital": {"eV": 2.45, "percent_on_the_guest": 50}}, "+2": {"is_settled": false, "nearest_atoms_Å": {"O": [1.99, 2.0, 2.01, 2.02], "La": [3.59]}, "guest_off_its_site_Å": 0.27, "largest_move_of_a_host_atom_Å": 1.12, "the_cell's_moment_μB": 2, "moment_on_the_guest_μB": 1.3, "highest_filled_orbital": {"eV": 1.1, "percent_on_the_guest": 46}, "lowest_empty_orbital": {"eV": 2.84, "percent_on_the_guest": 57}}, "0": {"is_settled": false, "nearest_atoms_Å": {"O": [1.87, 1.88, 2.02], "La": [3.2, 3.26, 3.35]}, "guest_off_its_site_Å": 1.09, "largest_move_of_a_host_atom_Å": 0.42, "the_cell's_moment_μB": 2, "moment_on_the_guest_μB": 1.34, "highest_filled_orbital": {"eV": 1.13, "percent_on_the_guest": 55}, "lowest_empty_orbital": {"eV": 3.51, "percent_on_the_guest": 57}}, "-1": {"is_settled": false, "nearest_atoms_Å": {"O": [1.97, 1.97, 2.09], "La": [3.06, 3.09, 3.3]}, "guest_off_its_site_Å": 1.2, "largest_move_of_a_host_atom_Å": 0.39, "the_cell's_moment_μB": 1, "moment_on_the_guest_μB": 0.74, "highest_filled_orbital": {"eV": 1.79, "percent_on_the_guest": 59}, "lowest_empty_orbital": {"eV": 3.88, "percent_on_the_guest": 61}}, "-2": {"is_settled": false, "nearest_atoms_Å": {"O": [2.08, 2.16], "La": [3.01, 3.03, 3.13]}, "guest_off_its_site_Å": 1.28, "largest_move_of_a_host_atom_Å": 0.37, "the_cell's_moment_μB": 0, "highest_filled_orbital": {"percent_on_the_guest": 61}, "lowest_empty_orbital": {"eV": 5.41, "percent_on_the_guest": 6}}, "-4": {"is_settled": false, "nearest_atoms_Å": {"O": [2.84], "La": [2.84, 2.98, 2.99, 3.03]}, "guest_off_its_site_Å": 1.34, "largest_move_of_a_host_atom_Å": 1.23, "the_cell's_moment_μB": 0, "highest_filled_orbital": {"eV": 2.34, "percent_on_the_guest": 68}, "lowest_empty_orbital": {"eV": 5.27, "percent_on_the_guest": 8}}}}, "DD-RSH-CAM": {"moments_and_shares": "Hirshfeld's and Voronoi's, in our DFT code", "nearest_atoms_of_the_replaced_atom_Å": {"O": [2.36, 2.36, 2.36, 2.44, 2.73, 2.73, 2.73]}, "by_charge": {"+6": {"is_settled": false, "nearest_atoms_Å": {"O": [1.86, 1.88, 1.89, 1.91, 1.94, 2.06, 2.84]}, "guest_off_its_site_Å": 0.54, "largest_move_of_a_host_atom_Å": 1.7, "the_cell's_moment_μB": 2, "moment_on_the_guest_μB": 1.6, "highest_filled_orbital": {"eV": -0.17, "percent_on_the_guest": 0}, "lowest_empty_orbital": {"eV": 3.41, "percent_on_the_guest": 45}}, "+5": {"is_settled": false, "nearest_atoms_Å": {"O": [1.89, 1.89, 1.9, 1.91, 1.95, 1.99], "La": [3.56]}, "guest_off_its_site_Å": 0.39, "largest_move_of_a_host_atom_Å": 1.27, "the_cell's_moment_μB": 5, "moment_on_the_guest_μB": 1.7, "highest_filled_orbital": {"eV": 0.03, "percent_on_the_guest": 0}, "lowest_empty_orbital": {"eV": 3.24, "percent_on_the_guest": 14}}, "+3": {"is_settled": false, "nearest_atoms_Å": {"O": [1.92, 1.92, 1.92, 1.95, 1.95, 1.95], "La": [3.63]}, "guest_off_its_site_Å": 0.26, "largest_move_of_a_host_atom_Å": 1.15, "the_cell's_moment_μB": 3, "moment_on_the_guest_μB": 1.81, "highest_filled_orbital": {"eV": 0.01, "percent_on_the_guest": 0}, "lowest_empty_orbital": {"eV": 3.71, "percent_on_the_guest": 52}}, "+2": {"is_settled": false, "nearest_atoms_Å": {"O": [1.9, 1.92], "La": [3.57]}, "guest_off_its_site_Å": 0.27, "largest_move_of_a_host_atom_Å": 1.17, "the_cell's_moment_μB": 2, "moment_on_the_guest_μB": 1.35, "highest_filled_orbital": {"eV": 0.92, "percent_on_the_guest": 45}, "lowest_empty_orbital": {"eV": 4.38, "percent_on_the_guest": 57}}, "+1": {"is_settled": false, "nearest_atoms_Å": {"O": [1.87, 1.88, 1.89, 1.9], "La": [3.32, 3.37, 3.42]}, "guest_off_its_site_Å": 1.0, "largest_move_of_a_host_atom_Å": 0.45, "the_cell's_moment_μB": 3, "moment_on_the_guest_μB": 1.89, "highest_filled_orbital": {"eV": 0.06, "percent_on_the_guest": 8}, "lowest_empty_orbital": {"eV": 4.11, "percent_on_the_guest": 55}}, "0": {"is_settled": false, "nearest_atoms_Å": {"O": [1.88, 1.88, 2.02], "La": [3.2, 3.26, 3.34]}, "guest_off_its_site_Å": 1.09, "largest_move_of_a_host_atom_Å": 0.42, "the_cell's_moment_μB": 2, "moment_on_the_guest_μB": 1.41, "highest_filled_orbital": {"eV": 1.04, "percent_on_the_guest": 54}, "lowest_empty_orbital": {"eV": 4.78, "percent_on_the_guest": 58}}, "-1": {"is_settled": false, "nearest_atoms_Å": {"O": [1.97, 1.97, 2.06, 2.1], "La": [3.06, 3.1, 3.3]}, "guest_off_its_site_Å": 1.19, "largest_move_of_a_host_atom_Å": 0.39, "the_cell's_moment_μB": 1, "moment_on_the_guest_μB": 0.8, "highest_filled_orbital": {"eV": 1.75, "percent_on_the_guest": 58}, "lowest_empty_orbital": {"eV": 5.27, "percent_on_the_guest": 62}}, "-2": {"is_settled": false, "nearest_atoms_Å": {"O": [2.06, 2.06, 2.09, 2.16], "La": [3.01, 3.03, 3.13]}, "guest_off_its_site_Å": 1.27, "largest_move_of_a_host_atom_Å": 0.39, "the_cell's_moment_μB": 0, "highest_filled_orbital": {"percent_on_the_guest": 63}, "lowest_empty_orbital": {"eV": 6.46, "percent_on_the_guest": 5}}, "-4": {"is_settled": false, "nearest_atoms_Å": {"O": [2.85], "La": [2.85, 2.98, 2.99, 3.03]}, "guest_off_its_site_Å": 1.33, "largest_move_of_a_host_atom_Å": 1.23, "the_cell's_moment_μB": 0, "highest_filled_orbital": {"eV": 2.56, "percent_on_the_guest": 63}, "lowest_empty_orbital": {"eV": 6.29, "percent_on_the_guest": 8}}}}}, "structure": {"host": {"relaxed_in": "r²SCAN", "relaxed_by": "our DFT code", "cell": {"a": 3.935, "c": 6.127}, "sites": [["La", "2d", "1/3", "2/3", 0.2462], ["O", "1a", 0, 0, 0], ["O", "2d", "1/3", "2/3", 0.6461]], "starting_structure": "a calculated one from the Materials Project"}, "defect_in_r²SCAN": {"supercell_vectors_Å": [[7.871, 0.0, -6.127], [-3.935, 6.816, -6.127], [3.935, 6.816, 6.127]], "the_16_nearest_atoms_from_the_guest_by_charge_Å": {"+6, not settled": [["O", -0.04, -1.54, -1.14], ["O", -1.42, -0.69, 1.11], ["O", 1.39, 0.93, -0.98], ["O", -1.37, 0.98, -0.95], ["O", 1.44, -0.79, 1.07], ["O", 0.1, 1.45, 1.35], ["O", 0.04, 2.72, 0.79], ["La", -1.93, -0.73, -2.89], ["La", 1.97, -0.76, -2.9], ["O", 0.04, 0.39, -3.58], ["La", -2.06, -2.96, 0.37], ["La", 1.92, -3.13, 0.32], ["La", 3.74, 0.21, 0.33], ["La", 0.0, 2.59, -2.75], ["La", -3.89, 0.41, 0.25], ["La", 1.95, -0.85, 3.54]], "+4": [["O", 1.39, -0.82, 1.05], ["O", -1.42, -0.78, 1.04], ["O", 0.03, 1.62, 1.04], ["O", -1.39, 0.83, -1.13], ["O", 1.41, 0.79, -1.13], ["O", -0.02, -1.62, -1.12], ["O", 0.0, 0.0, -3.66], ["La", 1.95, -1.12, -2.9], ["La", -1.95, -1.13, -2.9], ["La", -0.01, 2.25, -2.9], ["O", 0.0, -0.01, 3.78], ["La", -1.86, 3.4, 0.31], ["La", 3.88, -0.08, 0.31], ["La", -2.02, -3.31, 0.31], ["La", 1.93, 3.4, 0.22], ["La", -3.91, -0.03, 0.22]], "+3": [["O", -1.46, -0.8, 1.04], ["O", 1.43, -0.87, 1.03], ["O", 0.04, 1.67, 1.03], ["O", 1.44, 0.81, -1.12], ["O", -0.03, -1.66, -1.12], ["O", -1.43, 0.85, -1.12], ["La", -1.93, -1.12, -2.87], ["La", 1.93, -1.11, -2.87], ["La", -0.01, 2.24, -2.87], ["O", 0.0, 0.0, -3.66], ["O", 0.0, 0.0, 3.81], ["La", 3.86, -0.08, 0.29], ["La", -1.86, 3.39, 0.29], ["La", -2.0, -3.31, 0.29], ["La", 1.96, -3.34, 0.24], ["La", 1.91, 3.38, 0.24]], "+2": [["O", 1.41, -0.86, 1.03], ["O", -1.43, 0.86, -1.09], ["O", 0.03, 1.77, 1.06], ["O", -1.56, -0.85, 1.05], ["O", 1.54, 0.9, -1.12], ["O", -0.06, -1.78, -1.12], ["La", 1.9, -1.1, -2.8], ["La", -1.93, -1.14, -2.82], ["La", 0.0, 2.23, -2.83], ["O", -0.02, 0.01, -3.63], ["La", 1.89, 3.34, 0.27], ["La", -1.98, -3.29, 0.3], ["O", 0.0, -0.02, 3.85], ["La", -1.86, 3.36, 0.34], ["La", 3.86, -0.06, 0.29], ["La", 1.95, -3.34, 0.26]], "0": [["O", 1.02, -1.6, 0.05], ["O", -0.86, 1.69, 0.14], ["O", -0.83, -0.5, 1.8], ["O", 1.0, 0.6, -1.71], ["La", 1.21, 2.95, -0.41], ["La", 3.2, -0.52, -0.45], ["La", 1.11, -1.63, 2.71], ["La", -0.83, 1.76, 2.75], ["O", -3.06, -1.71, 0.27], ["O", 3.17, 1.77, 0.18], ["O", 1.08, 2.9, 1.98], ["O", 3.09, -0.59, 1.95], ["O", -3.06, 0.9, -2.03], ["O", -0.88, -3.11, -2.08], ["La", 1.03, -1.69, -3.31], ["La", -0.97, 1.73, -3.33]], "-1": [["O", -1.98, 0.0, 0.1], ["O", 1.98, 0.0, 0.15], ["O", 0.0, 1.06, 1.77], ["O", 0.01, -1.16, -1.76], ["La", 1.94, -2.35, -0.38], ["La", -1.99, -2.34, -0.42], ["La", -1.96, -0.04, 2.68], ["La", 1.94, -0.03, 2.7], ["O", -0.03, -3.54, 0.2], ["O", 0.05, 3.62, 0.26], ["O", 2.0, -2.29, 2.02], ["O", -2.04, -2.3, 1.99], ["La", -1.97, 0.05, -3.3], ["La", 1.98, 0.06, -3.31], ["O", 2.28, 2.36, -2.03], ["O", -2.25, 2.41, -2.08]], "-2": [["O", 2.06, 0.06, 0.03], ["O", -2.06, 0.02, -0.02], ["O", -0.01, 1.18, 1.73], ["O", 0.02, -1.18, -1.81], ["La", 1.94, -2.27, -0.46], ["La", -1.94, -2.3, -0.5], ["La", -1.92, -0.01, 2.5], ["La", 1.91, 0.04, 2.51], ["O", 0.0, -3.53, 0.14], ["O", 2.04, -2.25, 1.96], ["O", -2.02, -2.29, 1.93], ["O", 0.04, 3.72, 0.2], ["La", -1.96, 0.11, -3.34], ["La", 1.99, 0.09, -3.36], ["O", -2.22, 2.44, -2.17], ["O", 2.27, 2.46, -2.13]], "-4": [["O", -1.12, 1.72, -0.09], ["O", 1.05, -1.76, -0.2], ["O", 1.14, 0.86, -2.46], ["La", 0.92, -1.52, 2.24], ["La", -1.02, 1.62, 2.29], ["La", 2.91, -0.34, -0.69], ["La", 0.92, 2.84, -0.63], ["O", -1.14, -0.64, 2.98], ["O", 3.03, -0.53, 1.74], ["O", 2.98, 1.92, 0.03], ["O", -3.08, -1.78, 0.08], ["O", 0.86, 2.96, 1.85], ["O", -0.95, -3.08, -2.33], ["La", 0.91, -1.66, -3.57], ["O", -3.26, 0.65, -2.34], ["La", -0.95, 1.75, -3.62]]}}}, "notes": {"on all the methods": ["Charges from +6 to −4 were calculated, in a supercell of 60 atoms whose images lie 10.0 Å apart. There, at one mean-value k-point, away from Γ, VASP relaxed 185 defect structures with PBEsol, and then, with r²SCAN, the best at each charge that the defect held. A relaxation stops, often at its first step in the second functional, once it is predicted to gain under 4 meV more in the first or 8 meV in the second (16 after its first step), and that gain is counted. One that runs out of steps may have up to 50 meV left. The size correction (after Kumagai and Oba) uses a static permittivity of 26 to 27 by axis. Of the structures in PBEsol, 112 began from random distortions, at charges of +6, +4, +3, +2, +1, 0, −1, −2, −3 and −4, and nine of these came to no usable end. Where PBEsol left other forms near the best there, the lowest few were relaxed in r²SCAN too. Last, 13 in PBEsol began from the best structure of a nearby charge. That stage, with its finds carried to nearby charges, lowered the first supercell's own state by 0.06 eV at −3. Since the first supercell's size can decide between close structures, two more of them, at a charge of −4, were relaxed in r²SCAN in a larger one too. No clearly lower state came of that.", "An electron that might trap itself beside it wasn't sought.", "Only the nearest neighbours are listed, so longer bonds may be left out.", "Every value leaves out spin–orbit coupling, which in r²SCAN hardly changes the host's gap. It is strong in the 5d shell of Ir, so any level or spin that involves that shell is less sure.", "The host was relaxed with its symmetry kept. On a coarser k-mesh that both codes took, VASP's gap with the supercell's PAW files differs from our DFT code's in HSE06 by +0.012 eV (+0.2%), and in DD-RSH-CAM by +0.013 eV (+0.2%).", "DD-RSH-CAM's share of exact exchange comes from the electronic permittivity in r²SCAN, and wasn't made self-consistent. Fitted to the screening in the random-phase approximation on r²SCAN's bands, its inverse range is 1.44 Å⁻¹.", "The search can still miss a lower structure. In 91 settled defects of a random sample, twelve further random starting structures at each charge that they held lowered the least energy at some Fermi level by over 0.1 eV in 11, in r²SCAN's first supercell. The median of those falls was 0.4 eV (17% of the gap), and the largest 1.9 eV. Counting unstable charges too, 27 of 424 states fell by over 0.1 eV. This record's values include no such further random structures.", "At a charge of −3, the stage with random starts replaced the search's earlier state, for a gain of under 0.5 eV. That earlier state didn't go on to any larger supercell or hybrid, where it could be the lower. ", "To scale any error here, 0.1 eV is 1.9% of this crystal's gap in HSE06. The tests and other runs of ours that the methods' notes cite mostly used earlier builds of the programs."], "on r²SCAN": ["Aligned by the mean electrostatic potential, HSE06's valence-band top lies 0.69 eV below r²SCAN's, and its conduction-band bottom 0.35 eV above r²SCAN's, whose gap is 4.24 eV with the supercell's settings. Unless it is said below, a deep level stays put while those edges move, so its depth changes by that edge's shift.", "With r²SCAN, VASP also relaxed the states that are stable or nearly so in a larger supercell, of 120 atoms whose images lie 13.6 Å apart, and corrected them likewise. That changed their energies by −0.12 eV at +4, +0.02 eV at +3, −0.12 eV at +2, +0.03 eV at +1, +0.04 eV at 0, +0.04 eV at −1, +0.07 eV at −2, +0.18 eV at −3 and +0.24 eV at −4. One more state was run in that cell, but at a charge of +6, not every run there finished and came to rest, so its energy is less sure. One more state was run in that cell, but at a charge of +5, not every run there finished and came to rest, so its energy is less sure. The results include those changes, while the structures and the relaxation that follows a capture are the first cell's. Any other charge takes the change of the nearest one that was repeated. Counting from the valence-band top, the first cell alone gave (+6/+4) at 0.40 eV; (+4/+3) at 0.48 eV; (+3/+2) at 1.63 eV; (+2/+1) at 1.84 eV; (+1/0) at 1.96 eV; (0/−1) at 2.70 eV; (−1/−2) at 3.06 eV; (−2/−4) at 4.05 eV. Not all of that is settled. A still larger cell might move (+4/+3) and (+3/+2) by up to as much again, either way. For the charge +2 the larger cell seems to have fallen into a lower form. Relaxed again in r²SCAN from DD-RSH-CAM's structure, the first cell reaches a like one, 0.06 eV below its earlier state. So at that charge r²SCAN's structure, orbitals and any capture are that form's, as are any single points on it, while its energy is still the larger cell's.", "The level (+2/0) takes more than one electron at once, but there the charge +1 lies 0.01 eV higher, so near that a negative U isn't shown. The level (−2/−4) takes more than one electron at once (negative U), and there the charge −3 lies 0.33 eV higher.", "At a charge of 0, with two unpaired electrons and 71% of the atoms' spin on one Ir, it has 4 O at 1.89 to 2.07 Å, where La had 7 O at 2.37 to 2.73 Å (of which 3 O are now 3.52 to 3.85 Å away), and lies 1.1 Å off the site. At a charge of −1, with one unpaired electron and 76% of the atoms' spin on one Ir, it has 4 O at 1.98 to 2.11 Å, where La had 7 O at 2.37 to 2.73 Å (of which 3 O are now 3.63 to 3.89 Å away), and lies 1.2 Å off the site. At a charge of +2, with two unpaired electrons and 66% of the atoms' spin on one Ir, it has 6 O at 1.95 to 2.11 Å, where La had 7 O at 2.37 to 2.73 Å (of which 1 O is now 3.85 Å away), and lies 0.3 Å off the site, and one O atom has moved 1.1 Å away from the defect's site. At a charge of −2, it has 4 O at 2.06 to 2.16 Å, where La had 7 O at 2.37 to 2.73 Å (of which 3 O are now 3.72 to 3.97 Å away), and lies 1.3 Å off the site. At a charge of +3, with three unpaired electrons and 59% of the atoms' spin on one Ir, it has 6 O at 1.96 to 2.00 Å, where La had 7 O at 2.37 to 2.73 Å (of which 1 O is now 3.81 Å away), and one O atom has moved 1.1 Å away from the defect's site.", "At a charge of −1 the defect can capture a hole from the valence-band top, which frees 2.70 eV. The atoms then move, by 2.5 amu^½ Å in mass-weighted distance, and give 0.95 eV to phonons, so the emission peaks at 1.75 eV. Of that relaxation, 0.35 eV is the correction for the cell's size, mostly for the ions' polarisation beyond it. The motion and its forces are only those within the cell. By the forces that set off that motion, the phonons' mean energy is 61 meV, and so the Huang–Rhys factor is 16. That makes the band 0.56 eV wide at half its height in the cold, and 0.62 eV at 300 K. The two states' parabolas cross 0.81 eV up, which is the classical barrier to capture without light. Any error in HSE06's gap passes into these energies. Stiff modes rule the phonons' mean energy, so the Huang–Rhys factor is a lower bound. This isn't the light of a transition within Ir's own d or f shells, which wasn't calculated. The hole is taken from its band's edge, though by this method it first traps itself in this crystal, by 0.55 eV, which would lower the zero-phonon line by as much. In our tests of an earlier version of this method in GaN, emission peaks were 0.15 to 0.9 eV too low, or 4 to 26% of its gap.", "Where Ir has a partly filled d or f shell, its levels are less sure, since r²SCAN misplaces such a shell. Much of the conduction-band bottom lies on La, whose 4f levels r²SCAN misplaces, so the defect's levels are less sure than usual. At a charge of +6 the correction for the cell's size is 1.4 eV. It takes the charge as a point, and hasn't been tested here at so high a charge, so what rests on that state is less sure than usual.", "At a charge of +6, some of the holes are in a bond between the host's own O atoms. In r²SCAN the lowest such bond that we found in the perfect crystal, calculated likewise, has its own level (+2/0) 0.62 eV above the valence-band top. The defect's state in r²SCAN lies 0.49 eV higher than it would with such holes in such bonds far away (by that bond's energy in the first supercell), so they are taken as the host's, and that method counts no charge from +6 up. Whether a charge more positive than +4 is stable isn't known, since that turns on an energy that this method can't give.", "These numbers aren't settled, and are only for information. With the Fermi level at the valence-band top, the formation energy came out at −4.84 eV at a charge of +6 and −3.72 eV at +5. Counted from the valence-band top, the runs put the level (+6/+4) at 0.40 eV.", "O₂ is taken as no richer than at 1000 K and 1 bar, and all else is at 0 K. With the Fermi level less than 1.14 eV above the valence-band top, or less than 1.38 eV below the conduction-band bottom, its energy is below zero, so it would form until it had pushed the Fermi level back.", "The size correction reaches 1.5 eV in the first supercell, so the energy at a charge of −4 is less sure. The level (+4/+3) lies inside r²SCAN's own valence band, and would leave the gap if it moved with that edge to HSE06's. By this method, the last hole at a charge of +4 is bound hardly more deeply, if at all, than one that traps itself in the perfect crystal, which gains 0.55 eV with its self-interaction avoided. So it may belong or pass to the host, and that charge may not be stable. Its structure at a charge of +4 and −4 isn't described here, and may differ by bonds that are broken or made. HSE06 often makes so wide a gap too narrow, by a few tenths of an eV or, in the widest, by over 2 eV, so levels may lie further from one edge or both than is given, and one just inside the true gap may be missed. The edges' error also passes into the formation energies of charged states, and of those with a shallow or localised carrier.", "The chemical potentials rest on energies at 0 K in r²SCAN, by our DFT code, of the elements, the host and any competing phases, each relaxed within its symmetry and searched for lower magnetic states in small cells. Those phases were picked from lists of known and predicted crystals by earlier calculations and learned potentials' estimates, so one may have been missed. Unmeasured cells that seem to be only the host with a little of the guest weren't counted.", "The potentials depend on a compound of which our lists have no measured structure. If it isn't really so stable, the defect would usually cost less."], "on HSE06": ["Our DFT code then relaxed the perfect cell and 14 of the defect's structures in HSE06, on the same lattice. The perfect cell's atoms moved by up to 0.01 Å, which gained 0.01 eV, and the defect's structures were given the same moves beforehand. The valence-band top and the gap of 5.23 eV are HSE06's by our DFT code for the crystal's own cell, whose atoms were relaxed likewise, but on a k-mesh and with its symmetry kept. That narrowed the gap by 0.05 eV.", "At a charge of +6, some of the holes are in a bond between the host's own O atoms. In HSE06 the lowest such bond that we found in the perfect crystal, calculated likewise, has its own level (+2/0) 0.79 eV above the valence-band top. The defect's state in HSE06 lies 0.30 eV higher than it would with such holes in such bonds far away (by that bond's energy in the first supercell), so they are taken as the host's, and that method counts no charge from +6 up. Whether a charge more positive than +3 is stable isn't known.", "At each structure's end our DFT code searched for a lower electronic state, with the net spin free. The atoms were held in that search, so it can miss a state that is lower only once they have moved. For the states that count it found none more than 0.03 eV lower.", "At a charge of +5 the defect was also relaxed from the structure and spin that it has in DD-RSH-CAM, which gave no clearly lower state that it holds tightly. At a charge of +4 the defect was also relaxed from the structure and spin that it has in DD-RSH-CAM, which gave no clearly lower state that it holds tightly.", "With r²SCAN, VASP also relaxed the states that are stable or nearly so in a larger supercell, of 120 atoms whose images lie 13.6 Å apart, and corrected them likewise. That changed their energies by −0.12 eV at +4, +0.02 eV at +3, −0.12 eV at +2, +0.03 eV at +1, +0.04 eV at 0, +0.04 eV at −1, +0.07 eV at −2, +0.18 eV at −3 and +0.24 eV at −4. One more state was run in that cell, but at a charge of +6, not every run there finished and came to rest, so its energy is less sure. One more state was run in that cell, but at a charge of +5, not every run there finished and came to rest, so its energy is less sure. HSE06 wasn't run in that cell, and its energies at those charges are given the same changes. A still larger cell might move a level by up to as much again, either way. Any other charge takes the change of the nearest one that was repeated.", "As the Fermi level rises through the gap, the defect's charge seems to go from +6 to +3, then +2, then 0, then −1, then −2, then −4. (+6/+3) isn't settled, and came out 0.52 eV above the valence-band top and 4.72 eV below the conduction-band bottom. It takes more than one electron at once (negative U), and there the charge +5 lies 0.07 eV higher and +4 lies 0.27 eV higher. (+3/+2) lies 1.38 eV above the valence-band top and 3.86 eV below the conduction-band bottom. (+2/0) lies 1.88 eV above the valence-band top and 3.35 eV below the conduction-band bottom. It takes more than one electron at once, but there the charge +1 lies 0.02 eV higher, so near that a negative U isn't shown. (0/−1) lies 2.70 eV above the valence-band top and 2.53 eV below the conduction-band bottom. (−1/−2) lies 3.18 eV above the valence-band top and 2.06 eV below the conduction-band bottom. (−2/−4) lies 4.17 eV above the valence-band top and 1.07 eV below the conduction-band bottom. It takes more than one electron at once (negative U), and there the charge −3 lies 0.32 eV higher.", "Counting from the valence-band top, the study from r²SCAN's energies, in HSE06's gap of 5.28 eV on r²SCAN's structure, has (+6/+4) at 0.40 eV; (+4/+3) at 0.62 eV; (+3/+2) at 1.49 eV; (+2/0) at 1.98 eV; (0/−1) at 2.70 eV; (−1/−2) at 3.09 eV; (−2/−4) at 4.14 eV. Not all of that study's levels are settled.", "At a charge of −1, with one unpaired electron and 73% of the atoms' spin on one Ir, it has 4 O at 1.97 to 2.09 Å, where La had 7 O at 2.36 to 2.73 Å (of which 3 O are now 3.69 to 3.93 Å away), and lies 1.2 Å off the site. At a charge of +3, with three unpaired electrons and 57% of the atoms' spin on one Ir, it has 6 O at 1.94 to 1.98 Å, where La had 7 O at 2.36 to 2.73 Å (of which 1 O is now 3.82 Å away), and lies 0.3 Å off the site, and one O atom has moved 1.1 Å away from the defect's site.", "The defect's own relaxation in HSE06 gained 0.32 eV at +6, 0.83 eV at +5, 0.21 eV at +4, 0.09 eV at +3, 0.06 eV at +2, 0.04 eV at +1, 0.02 eV at 0, 0.02 eV at −1, 0.03 eV at −2, 0.03 eV at −3 and 0.03 eV at −4.", "At a charge of −1 the defect can capture a hole from the valence-band top, which frees 2.70 eV. The atoms then move, by 2.7 amu^½ Å in mass-weighted distance, and give 1.04 eV to phonons, so the emission peaks at 1.66 eV. Of that relaxation, 0.36 eV is the correction for the cell's size, mostly for the ions' polarisation beyond it. The motion and its forces are only those within the cell. By the forces that set off that motion, the phonons' mean energy is 63 meV, and so the Huang–Rhys factor is 17. That makes the band 0.60 eV wide at half its height in the cold, and 0.66 eV at 300 K. The two states' parabolas cross 0.66 eV up, which is the classical barrier to capture without light. Any error in HSE06's gap passes into these energies. Stiff modes rule the phonons' mean energy, so the Huang–Rhys factor is a lower bound. This isn't the light of a transition within Ir's own d or f shells, which wasn't calculated. This hybrid's light, as it's calculated here, wasn't checked against measurement.", "Where Ir has a partly filled d or f shell, its levels are less sure, since its starting structures and spins come from semilocal functionals, and a hybrid too can misplace such a shell. Much of the conduction-band bottom lies on La, whose 4f levels r²SCAN misplaces, so the defect's levels are less sure than usual. At a charge of +6 the correction for the cell's size is 1.8 eV. It takes the charge as a point, and hasn't been tested here at so high a charge, so what rests on that state is less sure than usual.", "HSE06 often makes so wide a gap too narrow, by a few tenths of an eV or, in the widest, by over 2 eV, so levels may lie further from one edge or both than is given, and one just inside the true gap may be missed.", "The search can miss holes that are trapped on separate anions, and the hybrid was given a further start for them only where its notes say so, on one choice of atoms. So a state with several holes may lie lower than any here, by some tenths of an eV or more, which would move or add levels on the valence band's side.", "No charge more positive than +6 was calculated, though it may reach one, so a level may be missing, and the formation energy too high."], "on DD-RSH-CAM": ["Our DFT code then relaxed the perfect cell and 14 of the defect's structures in DD-RSH-CAM, on the same lattice. The perfect cell's atoms moved by up to 0.01 Å, which gained 0.03 eV, and the defect's structures were given the same moves beforehand. The valence-band top and the gap of 6.23 eV are DD-RSH-CAM's by our DFT code for the crystal's own cell, whose atoms were relaxed likewise, but on a k-mesh and with its symmetry kept. That narrowed the gap by 0.07 eV. DD-RSH-CAM's share of exact exchange falls from 100% at short range to 22% at long range, which is the inverse of the crystal's electronic permittivity, and is half way between at 0.3 Å.", "A charge of +5 or +6 isn't counted, since its last carriers may belong to the host, and stay near the defect only in so small a cell. But it may be a real state of the defect.", "At each structure's end our DFT code searched for a lower electronic state, with the net spin free. The atoms were held in that search, so it can miss a state that is lower only once they have moved. At a charge of +5 the state that counts is that search's, with five unpaired electrons, and lies 0.09 eV below the state with one unpaired electron from which the search began, which is part of its gain on relaxing. At a charge of +4 the state that counts is that search's, with four unpaired electrons, and lies 0.24 eV below the state with two unpaired electrons from which the search began, which is part of its gain on relaxing.", "At a charge of +5 the defect was also relaxed from the structure and spin that it has in HSE06, which gave the state that counts, whose gain on relaxing is from there. At a charge of +4 the defect was also relaxed from the structure and spin that it has in HSE06, which gave no clearly lower state that it holds tightly.", "With r²SCAN, VASP also relaxed the states that are stable or nearly so in a larger supercell, of 120 atoms whose images lie 13.6 Å apart, and corrected them likewise. That changed their energies by −0.12 eV at +4, +0.02 eV at +3, −0.12 eV at +2, +0.03 eV at +1, +0.04 eV at 0, +0.04 eV at −1, +0.07 eV at −2, +0.18 eV at −3 and +0.24 eV at −4. One more state was run in that cell, but at a charge of +6, not every run there finished and came to rest, so its energy is less sure. One more state was run in that cell, but at a charge of +5, not every run there finished and came to rest, so its energy is less sure. DD-RSH-CAM wasn't run in that cell, and its energies at those charges are given the same changes. A still larger cell might move a level by up to as much again, either way. Any other charge takes the change of the nearest one that was repeated. An exception is a charge of +2, where DD-RSH-CAM's energy is changed by −0.06 eV instead. There the larger cell seems to have fallen into a lower form that DD-RSH-CAM's cell already has, and whose gain would otherwise count twice. Relaxed in r²SCAN from DD-RSH-CAM's structure, and corrected likewise, the first cell too ends below its earlier energy, by at least the part that is left out.", "As the Fermi level rises through the gap, the defect's charge seems to go from +6 to +5, then +3, then +2, then +1, then 0, then −1, then −2, then −4. (+6/+5) isn't settled, and came out 1.08 eV above the valence-band top and 5.15 eV below the conduction-band bottom. (+5/+3) isn't settled, and came out 1.38 eV above the valence-band top and 4.85 eV below the conduction-band bottom. It takes more than one electron at once (negative U), and there the charge +4 lies 0.29 eV higher. (+3/+2) lies 1.88 eV above the valence-band top and 4.35 eV below the conduction-band bottom. (+2/+1) lies 2.41 eV above the valence-band top and 3.82 eV below the conduction-band bottom. (+1/0) lies 2.53 eV above the valence-band top and 3.70 eV below the conduction-band bottom. (0/−1) lies 3.41 eV above the valence-band top and 2.82 eV below the conduction-band bottom. (−1/−2) lies 3.92 eV above the valence-band top and 2.32 eV below the conduction-band bottom. (−2/−4) lies 4.88 eV above the valence-band top and 1.35 eV below the conduction-band bottom. It takes more than one electron at once (negative U), and there the charge −3 lies 0.20 eV higher.", "Counting from the valence-band top, the study from r²SCAN's energies, in HSE06's gap of 5.3 eV, has (+6/+4) at 0.40 eV; (+4/+3) at 0.62 eV; (+3/+2) at 1.49 eV; (+2/0) at 1.98 eV; (0/−1) at 2.70 eV; (−1/−2) at 3.09 eV; (−2/−4) at 4.14 eV. That puts (+6/+4) 4.89 eV, (+4/+3) 4.67 eV, (+3/+2) 3.80 eV, (+2/0) 3.30 eV, (0/−1) 2.58 eV, (−1/−2) 2.19 eV and (−2/−4) 1.15 eV below HSE06's conduction-band bottom. Not all of that study's levels are settled.", "At a charge of +1, with three unpaired electrons and 63% of the atoms' spin on one Ir, it has 4 O at 1.87 to 1.90 Å, where La had 7 O at 2.36 to 2.73 Å (of which 3 O are now 3.46 to 3.84 Å away), and lies 1.0 Å off the site. At a charge of −1, with one unpaired electron and 77% of the atoms' spin on one Ir, it has 4 O at 1.97 to 2.10 Å, where La had 7 O at 2.36 to 2.73 Å (of which 3 O are now 3.69 to 3.92 Å away), and lies 1.2 Å off the site. At a charge of −2, it has 4 O at 2.06 to 2.16 Å, where La had 7 O at 2.36 to 2.73 Å (of which 3 O are now 3.76 to 4.00 Å away), and lies 1.3 Å off the site.", "The defect's own relaxation in DD-RSH-CAM gained 0.67 eV at +6, 0.54 eV at +5, 0.76 eV at +4, 0.22 eV at +3, 0.23 eV at +2, 0.10 eV at +1, 0.06 eV at 0, 0.05 eV at −1, 0.05 eV at −2, 0.06 eV at −3 and 0.07 eV at −4.", "At a charge of −1 the defect can capture a hole from the valence-band top, which frees 3.41 eV. The atoms then move, by 2.8 amu^½ Å in mass-weighted distance, and give 1.16 eV to phonons, so the emission peaks at 2.24 eV. Of that relaxation, 0.37 eV is the correction for the cell's size, mostly for the ions' polarisation beyond it. The motion and its forces are only those within the cell. By the forces that set off that motion, the phonons' mean energy is 66 meV, and so the Huang–Rhys factor is 18. That makes the band 0.65 eV wide at half its height in the cold, and 0.70 eV at 300 K. The two states' parabolas cross 1.1 eV up, which is the classical barrier to capture without light. Any error in DD-RSH-CAM's gap passes into these energies. Stiff modes rule the phonons' mean energy, so the Huang–Rhys factor is a lower bound. This isn't the light of a transition within Ir's own d or f shells, which wasn't calculated. This hybrid's light, as it's calculated here, wasn't checked against measurement.", "Where Ir has a partly filled d or f shell, its levels are less sure, since its starting structures and spins come from semilocal functionals, and a hybrid too can misplace such a shell. Much of the conduction-band bottom lies on La, whose 4f levels r²SCAN misplaces, so the defect's levels are less sure than usual. At a charge of +6 the correction for the cell's size is 1.9 eV. It takes the charge as a point, and hasn't been tested here at so high a charge, so what rests on that state is less sure than usual.", "The charge +1 is stable by only 0.06 eV, which is within this method's error, so it may not be stable at all. In our tests on oxides of Zn, Cd or main-group metals, DD-RSH-CAM's gap was usually wider than the measured one, in nine of them by 0.7 eV on average. So this gap may be too wide, and levels may lie nearer one edge or both than is given.", "The search can miss holes that are trapped on separate anions, and the hybrid was given a further start for them only where its notes say so, on one choice of atoms. So a state with several holes may lie lower than any here, by some tenths of an eV or more, which would move or add levels on the valence band's side.", "No charge more positive than +6 was calculated, though it may reach one, so a level may be missing, and the formation energy too high."]}, "run_times": ["HSE06 single point, with a search for lower states, in our DFT code, 2 runs (60 atoms): 315 to 1,406 s each on 8 vCPUs (AMD EPYC, Intel Xeon).", "HSE06 relaxation, with a search for lower states, in our DFT code, 17 runs (60 atoms): 194 to 6,753 s each on 8 vCPUs (AMD EPYC, Intel Xeon).", "HSE06 band edges of the host in our DFT code (5 atoms): 12 s on 16 vCPUs (AMD EPYC).", "HSE06 relaxation of the host's own cell in our DFT code (5 atoms): 23 s on 8 vCPUs (AMD EPYC).", "HSE06 band edges of the host in our DFT code (5 atoms): 26 s on 8 vCPUs (AMD EPYC).", "DD-RSH-CAM single point, with a search for lower states, in our DFT code, 2 runs (60 atoms): 382 to 2,013 s each on 8 vCPUs (AMD EPYC, Intel Xeon).", "DD-RSH-CAM relaxation, with a search for lower states, in our DFT code, 17 runs (60 atoms): 399 to 30,534 s each on 8 vCPUs (AMD EPYC, Intel Xeon).", "DD-RSH-CAM band edges of the host in our DFT code (5 atoms): 14 s on 16 vCPUs (AMD EPYC).", "DD-RSH-CAM relaxation of the host's own cell in our DFT code (5 atoms): 40 s on 8 vCPUs (Intel Xeon).", "DD-RSH-CAM band edges of the host in our DFT code (5 atoms): 98 s on 8 vCPUs (Intel Xeon).", "HSE06 single point of a reference in our DFT code, 2 runs (1 to 4 atoms): 20 to 67 s each on 8 vCPUs (AMD EPYC).", "r²SCAN single point, with a search for lower states, in our DFT code, 9 runs (60 atoms): 45 to 279 s each on 8 vCPUs (AMD EPYC, Intel Xeon).", "r²SCAN single point of a reference in our DFT code, 2 runs (1 to 4 atoms): 5 to 20 s each on 8 vCPUs (AMD EPYC, Intel Xeon).", "G₀W₀ of the host in our DFT code (5 atoms): 22 s on 16 vCPUs (AMD EPYC).", "G₀W₀ of a doped supercell in our DFT code (60 atoms): 62 s on 16 vCPUs (AMD EPYC)."]}